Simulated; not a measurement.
{"formula": "Ag3Br2Cl", "space_group": "P3m1", "property": "refractive index and optical absorption", "method": {"name": "r²SCAN+rVV10 by independent particles, moved to HSE06's gap, without excitons, local fields, phonons or spin–orbit coupling", "program": "dft", "known_error": "In our tests on 54 crystals with direct gaps over 1.2 eV, it missed the refractive index measured below the gap by 3% on average, while Abbe numbers were about a quarter too high, and absorption near the edge was often only half the measured."}, "notes": ["The onsets share the error of HSE06's gap. In our tests on 80 compounds of Cu or Ag, HSE06 missed the measured gap by 0.35 eV on average, and was usually too narrow.", "The remaining notes are on the crystal's structure and ground state.", "r²SCAN+rVV10 puts Cu's and Ag's filled d levels too high, so such a compound's gap is typically 1 to 2 eV too narrow, and can close."], "caution": "Some of these results are doubtful; see the notes after them.", "structure": {"cell": {"a": 4.319, "c": 10.555}, "sites": [["Ag", "1a", 0, 0, 0], ["Ag", "1b", "1/3", "2/3", 0.3479], ["Ag", "1c", "2/3", "1/3", 0.6556], ["Br", "1a", 0, 0, 0.7469], ["Br", "1b", "1/3", "2/3", 0.0925], ["Cl", "1c", "2/3", "1/3", 0.4125]], "relaxed_in": "r²SCAN+rVV10", "starting_structure": "a calculated one from the Alexandria database"}, "values": {"refractive_index_at_long_wavelengths": 1.95, "electronic_permittivity": 3.79, "refractive_index_at_589_nm": 2.05, "birefringence_at_long_wavelengths": 0.003, "birefringence_at_589_nm": 0.001, "abbe_number": null, "onset_of_direct_absorption_at_1_per_μm_eV": 2.44, "onset_above_band_gap_eV": 0.03, "onset_of_direct_absorption_at_10_per_μm_eV": 4.51, "direct_absorption_at_589_nm_per_μm": 0, "efficiency_of_an_ideal_solar_cell_0.5_μm_thick_by_direct_absorption_percent": 13.4}, "ground_state": {"method": "r²SCAN+rVV10", "program": "dft", "energy_above_hull_meV_per_atom": 84, "magnetic_order": "none"}, "notes_on_the_results": {"notes": ["Every transition is moved up by 1.00 eV, which makes the least direct gap 2.41 eV, as in HSE06. That is also its band gap.", "The transition across r²SCAN+rVV10's least direct gap, at Γ, is allowed: its Kane energy 2|p|²/m is 1.83 eV, as a mean over polarisations (2.7 across c and 0.00 along c). That is summed over the 2 transitions within about 0.03 eV of the lowest.", "The polarisations' onsets lie close together: their spread, from where one reaches 1 per μm to where all do, is 0.06 eV.", "Up to 9 eV, the mean ε₂, smoothed by 0.1 eV, has peaks of 1.7 at 5.6 eV and 6.8 at 8.3 eV.", "The mean index rises by 0.1422 from 656 to 486 nm, for an Abbe number of 7.4, which doesn't count, since the crystal absorbs at or near those wavelengths.", "Sunlight (AM1.5G) offers 7.4 mA/cm² above the band gap of 2.41 eV, of which a film 500 nm thick on a mirror, with no reflection at its front, absorbs 6.9. With only the radiative loss of a perfect absorber with that gap, a film's efficiency would be 13.4%.", "Spin–orbit coupling, which is left out, narrows the band gap by 0.05 eV, and may move the onsets by as much."]}, "run_times": {"this_property": ["HSE06 single point with band energies (6 atoms, 144 k-points, bands at 1 k-point): 14 s on 16 vCPUs (AMD EPYC).", "r²SCAN+rVV10 single point with independent-particle optics (6 atoms, 144 k-points, 70 bands, k·p interpolation between the k-points): 42 s on 4 vCPUs (Intel Xeon).", "r²SCAN+rVV10 single point with independent-particle optics (6 atoms, 144 k-points, 1 k-point for the optics, 11 empty bands): 27 s on 4 vCPUs (Intel Xeon).", "Together these used 8.3 vCPU-minutes."]}}